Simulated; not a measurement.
{"formula": "K3Ir2O6", "space_group": "R-3", "property": "effective masses", "method": {"name": "r²SCAN without spin–orbit coupling or phonons, as the bare bands' conductivity masses, averaged over each edge's carriers at 300 K", "program": "The DFT code and BoltzTraP2 26.3.1", "known_error": "We have no test on magnets, whose masses depend strongly on the functional."}, "notes": ["A carrier's mass is the harmonic mean over directions.", "The distance to the next band is the least at one k-point, among the states within 0.1 eV of the edge.", "A density-of-states mass is that of one band with both spins which would hold as many carriers.", "The moments are held in their order, which a real crystal may have lost at 300 K. Another order, even of nearly the same energy, can halve or double a heavy mass.", "Values are capped at 50 mₑ. A heavier mass is only rough, and the interpolation's noise can make it far too light.", "Coordinates of k are in the reciprocal axes of the conventional cell.", "The remaining notes are on the crystal's structure and ground state.", "With spin–orbit coupling a gap in r²SCAN is usually too narrow, so it needn't be nearer the real one than the gap without.", "The magnetic orders were compared without spin–orbit coupling, which is strong on Ir, and can change which is lowest.", "r²SCAN can choose the wrong magnetic order, or give one to a crystal that really has none."], "caution": "Some of these results are doubtful; see the notes after them.", "values": {"electron_mass_mₑ": 3.0, "electron_masses_by_direction_mₑ": {"in the ab plane": "over 50", "along c": 1.0}, "electron_density_of_states_mass_mₑ": 9.3, "effective_density_of_conduction_states_at_300_K_per_cm3": 7.1e+20, "conduction_bottom_at": "zone-boundary point k = (0.5, 0, 0.5)", "distance_to_the_next_conduction_band_of_its_spin_eV": 0.0, "distance_to_the_conduction_bottom_of_the_other_spin_eV": 0.18, "hole_mass_mₑ": 1.2, "hole_masses_by_direction_mₑ": {"in the ab plane": "over 50", "along c": 0.41}, "hole_density_of_states_mass_mₑ": 7.2, "effective_density_of_valence_states_at_300_K_per_cm3": 4.8e+20, "valence_top_at": "zone-boundary point k = (0, 1, 0.5)", "distance_to_the_next_valence_band_of_its_spin_eV": 0.0, "distance_to_the_valence_top_of_the_other_spin_eV": 0.03}, "structure": {"cell": {"a": 10.828, "c": 10.572}, "sites": [["K", "18f", 0.0269, 0.3957, 0.3474], ["Ir", "3a", 0, 0, 0], ["Ir", "3b", 0, 0, 0.5], ["Ir", "6c", 0, 0, 0.2424], ["O", "18f", 0.0199, 0.1444, 0.3714], ["O", "18f", 0.0277, 0.1537, 0.8803]], "relaxed_in": "r²SCAN", "starting_structure": "a measured one from the Crystallography Open Database"}, "ground_state": {"method": "r²SCAN", "program": "dft", "energy_above_hull_meV_per_atom": 0, "magnetic_order": "ferrimagnetic"}, "notes_on_the_results": {"notes": ["Spin–orbit coupling, which is left out, takes much of r²SCAN's gap, so the real masses may be far from these, and even several times lighter.", "Electrons, whose edge lies at the zone-boundary point k = (0.5, 0, 0.5): 54 mₑ in the ab plane and 1.03 along c, with a harmonic mean of 2.97. Their density-of-states mass, that of one band with both spins which would hold as many carriers as all their valleys do, is 9.30 mₑ. At the edge's own wavevector, the next band of its spin lies 0.02 eV higher. Among the states within 0.1 eV of the edge, that vertical distance falls to zero. The other spin's edge lies about 0.18 eV higher.", "Holes, whose edge lies at the zone-boundary point k = (0, 1, 0.5): 160 mₑ in the ab plane and 0.41 along c, with a harmonic mean of 1.24. Their density-of-states mass, that of one band with both spins which would hold as many carriers as all their valleys do, is 7.16 mₑ. At the edge's own wavevector, the next band of its spin lies 0.20 eV lower. Among the states within 0.1 eV of the edge, that vertical distance falls to zero. The other spin's edge lies about 0.03 eV lower.", "HSE06 puts the conduction bottom near k = (0, 0, 0.51), so the electrons' masses may differ from these.", "The gap of these bands, 0.15 eV, is well under HSE06's, 1.02, but HSE06 can overstate the gaps of such compounds, so either may be the nearer.", "The real crystal may be a metal, without these band edges.", "The remaining notes are on the crystal's structure and ground state.", "Without a U, the gap in r²SCAN of a compound with moments on an open d shell can be several times too narrow.", "Spin–orbit coupling takes the ground state's largest spin moment from 0.52 to 0.14 μB."]}, "run_times": {"this_property": ["r²SCAN single point with band energies, 7 runs (22 atoms, 128 k-points, spin-polarised): from 18 s (bands at 1 k-point) to 61 s (bands at 320 k-points) on 16 vCPUs (AMD EPYC), summing to 4.8 min.", "BoltzTraP2, band interpolation and Boltzmann transport (22 atoms, 12 bands, 755 irreducible k-points): 23 s on 4 vCPUs (Intel Xeon).", "Together these used 78 vCPU-minutes."]}}